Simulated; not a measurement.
{"formula": "Co2FeGe", "space_group": "Fm-3m", "property": "relaxed structure and ground state", "method": {"name": "BEEF-vdW", "program": "VASP 6.6.1", "in_general": "The crystal is relaxed with density functional theory in VASP, a plane-wave PAW code, using BEEF-vdW, a nonlocal van der Waals functional that was trained on molecules, solids and surfaces, with spin. DFT starts from a learned potential's guess (PET-MAD or PET-OMat) where that lies near the starting structure, and from the starting structure too where the guess goes far. A few collinear magnetic orders are tried wherever a moment survives, and the relaxation keeps the starting symmetry unless such an order lowers it. All this is at 0 K, for perfectly ordered crystals, without zero-point energy, spin–orbit coupling or a Hubbard U. VASP gives the energies, forces and stresses, and our own optimiser moves the atoms and the cell, with the stress corrected for the finite cutoff."}, "values": {"volume_Å3_per_atom": 12.01, "density_g_per_cm3": 8.52, "formation_energy_eV_per_atom": -0.154, "band_gap_eV": 0.0, "magnetic_order": "ferromagnetic", "net_spin_moment_μB_per_formula_unit": 5.81, "largest_atomic_spin_moment_μB": 2.96}, "structure": {"cell": {"a": 5.771}, "sites": [["Co", "8c", 0.25, 0.25, 0.25], ["Fe", "4a", 0, 0, 0], ["Ge", "4b", 0.5, 0.5, 0.5]], "relaxed_in": "BEEF-vdW", "starting_structure": "a calculated one from the Materials Project", "before_relaxation": {"space_group": "Fm-3m", "cell": {"a": 5.703}, "sites": [["Co", "8c", 0.25, 0.25, 0.25], ["Fe", "4a", 0, 0, 0], ["Ge", "4b", 0.5, 0.5, 0.5]]}}, "notes_on_the_results": {"notes": ["Relaxed Co₂FeGe: space group Fm-3m, 4 atoms in the primitive cell, 12.01 Å³ per atom, 8.52 g/cm³", "Neighbours: Co has 4 Ge at 2.50 Å, 4 Fe at 2.50 Å and 6 Co at 2.89 Å. Fe has 8 Co at 2.50 Å and 6 Ge at 2.89 Å. Ge has 8 Co at 2.50 Å and 6 Fe at 2.89 Å.", "Formation energy: −0.154 eV per atom, from ferromagnetic hcp Co (space group P6_3/mmc), ferromagnetic bcc Fe (space group Im-3m) and Ge (space group Fd-3m).", "Magnetism: ferromagnetic, with a net moment of 5.81 μB per formula unit (μ₀M = 1.410 T). The moments within atomic spheres, whose radii are about 0.4 of each atom's shortest bond and so grow with it, are Co 1.47, Fe 2.96 μB.", "This is the lowest state found from nine collinear starts. On the structure relaxed from parallel spins, rougher runs with fewer k-points give the states these energies in meV per Co or Fe atom, by the share of pairs that are opposed: parallel, 0; 1/4 of Co–Fe at 2.50 Å and 1/3 of Co–Co at 2.88 Å (1.2 μB on Co), +94; 1/4 of Co–Fe at 2.50 Å and half of Co–Co at 2.88 Å (1.1 μB on Co), +110. With each relaxed and with the full k-points, the best other state of short period lies 104 meV per Co or Fe atom higher. An order that turns over less often, as with two layers up and two down, or unevenly, as with one spin in four, lies closer to parallel spins, at +85 meV per Co or Fe atom with the full k-points, but isn't counted as the best other state. The list leaves out further states, from +162 up.", "Band gap (BEEF-vdW): none, so it is a metal. The density of states at the Fermi level, averaged over about 0.1 eV, is 0.45 per eV per atom. Its spin polarisation is 22%, in favour of the minority spin."]}, "run_times": {"this_calculation": ["VASP, BEEF-vdW single point, 10 runs: from 25 s (4 atoms, 5×5×5 k-mesh, spin-polarised, light settings) to 6.5 min (8 atoms, 256 k-points, spin-polarised, light settings) on 16 vCPUs, summing to 27 min.", "VASP, BEEF-vdW single point, 2 runs (16 atoms, spin-polarised): 5.5 min (128 k-points, light settings) and 11 min (240 k-points) on 32 vCPUs (AMD EPYC).", "The learned potential PET-OMat, finite-difference Hessian to precondition DFT's relaxation, 5 runs: from 7 s (4 atoms) to 12 s (16 atoms) on 4 vCPUs, summing to 51 s.", "VASP, BEEF-vdW relaxation, 4 runs (spin-polarised): from 83 s (4 atoms, 432 k-points, 3 steps) to 6.8 min (8 atoms, 242 k-points, 4 steps) on 16 vCPUs, summing to 19 min.", "VASP, BEEF-vdW relaxation (16 atoms, 108 k-points, spin-polarised, 5 steps): 23 min on 32 vCPUs (AMD EPYC).", "VASP, BEEF-vdW single point with band energies (4 atoms, 13×13×13 k-mesh, bands at 96 k-points, spin-polarised): 2.5 min on 16 vCPUs (AMD EPYC).", "Together these used 34 vCPU-hours."]}}